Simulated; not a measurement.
{"film": "amorphous In–Ga–Zn oxide (In:Ga:Zn = 5:1:6)", "defect": "an oxygen vacancy", "method": "Plane-wave PAW DFT in VASP 6.6.1, with the potentials In_d, Ga_d_GW, Zn, O and H, at 450 eV, in a periodic amorphous cell of about 72 metal atoms, made self-consistent at the one k-point (¼, ¼, ¼). Each run begins with a rough one in PBEsol, which in a charged cell gives a BRMIX warning, as it starts from neutral atoms. Every run is a single point at a structure that r²SCAN relaxed in our DFT code, in a cell that a learned potential had quenched. A defect's structure is a minimum from a search about one site. It needn't be the lowest there, nor its charge the stable one. The cell has one defect for about 100 O, and a uniform background cancels any charge. Its O are matched to the perfect film's by the least movement, which also names any vacant site, and a distance from the defect is from the nearest of that site and its H. The O K edge is the absorption of X-rays by one O's 1s electron, in the dipole approximation, as the mean of three polarisations. The cell is made self-consistent, without spin, with a whole 1s electron or half of one taken from that O and from the cell, in the meta-GGA r²SCAN or LAK. With that density held, the empty levels are found at four special k-points. A line's energy is its level, plus the cost in total energy of the whole hole in the same functional, plus one constant for each method, which puts crystalline ZnO's highest peak at 537.6 eV, the median of seven published spectra, which span 1.1 eV. Lines are Gaussians, 1 eV wide at half height, and there are no vibrations or excitations of a second electron. Everything is for 528 to 548 eV. The edge is where the cross-section first reaches 0.25 Mb, the mean energy is weighted by it, and a peak is a maximum that stands out by 3% of the highest. An initial-state shift is the depth of r²SCAN's 1s level with no hole, less the mean in the perfect cell. For that, the levels of the half of the atoms that lie furthest from the defect are aligned with the perfect cell's. The O is the hydroxyl's, or at a vacancy the one within 4 Å whose level the vacancy changes most, up or down. It's compared with the O at the same site of the perfect film. A film's spectrum would be the mean over all its O. The initial-state shifts aren't corrected for the charged defect's periodic images or background. In, Ga and Zn count as bonded to O within 2.65, 2.35 and 2.5 Å, and to H within 2.45, 2.2 and 2.25, and H to O within 1.3.", "film's_making": "The film is modelled by 7 cubic, periodic and stoichiometric cells of 162 atoms, with no surface and no hydrogen of their own. A learned potential cooled each from a melt, at 10 K/ps from 1,900 to 700 K, at no pressure. 1 more of this film's cells was dropped for beginning to crystallise. r²SCAN relaxed the cells to zero pressure, though a cube keeps a shear stress of about 1 GPa, and aged them: it put a vacancy (neutral, and +2) or a proton at each O, or a hydride beside each metal atom, relaxed, undid that and relaxed again, and kept any form that was over 0.04 eV lower with no O–O or metal–metal bond. A wider search can still find lower ones. A sputtered or ALD film isn't made so, and its structure may differ.", "known_errors": "At three sites in r²SCAN with a whole hole, a 3×3×3 mesh in place of the four k-points changed the cross-section by 1% on average, and moved the edge and peaks by at most 0.1 eV, though a faint peak can come or go. No larger cell was tried, and no second code has repeated a spectrum.", "lab_check": "Six measured peaks of crystalline β-Ga₂O₃, In₂O₃ and Mg(OH)₂ were compared with our nearest ones. On the scale that we had fixed beforehand, from the highest peaks of ZnO and MgO, r²SCAN's with a whole hole were 1.0 eV off on average, or 30% of the peaks' spacing, which misses our bar of 15%. That matched different peaks of MgO, so after seeing the spectra we set the scale here on ZnO alone. On it the miss is 0.5 eV (15%) with a whole hole in either functional, which is no fresh test. Half a hole does as well on the oxides, but gives no separate first peak in the hydroxide. The heights weren't checked, and we found no measured spectrum of a film like these or of a defect.", "series": "O K edges: oxygen vacancies in amorphous In–Ga–Zn oxide (In:Ga:Zn = 5:1:6)", "cell": {"name": "cell 5, site 156", "atoms_with_no_defect": "In30 Ga6 Zn36 O90", "side_Å": 12.78, "film's_density_g/cm³": 6.14}, "charge": "+2", "metals_about_the_vacant_site_in_the_perfect_film": "Zn4", "atoms_within_4_Å_of_the_defect_or_described_below,_by_their_numbers_in_this_cell,_xyz_in_Å": "the vacant site: 0.00 0.00 0.00; Zn 71: 0.15 2.00 -1.55; Zn 45: -1.15 0.37 2.26; Zn 61: -0.68 -2.24 -1.08; O 126: -1.76 1.44 -1.51; Zn 59: -2.81 0.00 -0.67; O 93: 0.08 -1.35 -2.58; Zn 43: 2.17 -1.96 0.79; O 113: 2.07 2.03 -0.89; O 146: 2.89 -0.75 -0.57; O 100: -2.78 0.33 1.29; O 94: -2.35 -2.00 -0.12; O 131: 0.85 -2.97 -0.21; O 103: 1.69 -1.37 2.52; In 18: 1.98 -0.47 -2.72; O 118: -1.43 -1.45 2.76; O 75: -0.40 3.43 -0.25; O 108: 0.54 1.18 -3.31; O 151: -0.04 1.39 3.31; In 13: -1.27 0.07 -3.49; Zn 50: 3.62 0.98 -0.08; Zn 41: -2.43 2.99 -0.57", "O": "atom 100", "is": "the most changed O within 4 Å", "neighbours_(and_how_many_O_each_metal_has)": "Zn at 1.90 Å (3 O), Zn at 1.91 Å (3 O), Zn at 1.98 Å (5 O), In at 2.23 Å (5 O)", "from_the_defect_Å": 3.08, "in_the_perfect_film": "Zn at 1.88 Å (3 O), Zn at 1.95 Å (5 O), Zn at 2.03 Å (4 O), In at 2.18 Å (5 O)", "moved_from_there_Å": 0.07, "initial-state_shift_in_r²SCAN_eV": 0.51, "of_which_the_change_from_the_perfect_film_eV": 0.39, "absorption_in_the_perfect_film": {"cross-section_in_Mb_at_every_0.5_eV_from_528_eV": {"r²SCAN, whole hole": "0.00 0.00 0.00 0.00 0.01 0.03 0.09 0.22 0.42 0.60 0.61 0.50 0.49 0.60 0.66 0.72 0.83 0.91 0.87 0.82 0.82 0.88 0.87 0.80 0.68 0.56 0.48 0.44 0.44 0.46 0.46 0.41 0.37 0.38 0.42 0.41 0.40 0.38 0.35 0.32 0.30", "r²SCAN, half a hole": "0.00 0.00 0.00 0.00 0.02 0.08 0.18 0.32 0.49 0.60 0.56 0.47 0.52 0.57 0.62 0.73 0.88 0.96 0.92 0.89 0.95 0.97 1.00 1.03 0.93 0.77 0.64 0.59 0.60 0.59 0.54 0.48 0.47 0.50 0.51 0.50 0.48 0.45 0.40 0.36 0.35", "LAK, whole hole": "0.00 0.00 0.00 0.00 0.01 0.04 0.12 0.30 0.52 0.60 0.51 0.42 0.47 0.59 0.65 0.73 0.84 0.88 0.82 0.77 0.79 0.84 0.83 0.75 0.63 0.52 0.47 0.43 0.43 0.46 0.45 0.39 0.36 0.37 0.41 0.41 0.40 0.39 0.35 0.32 0.30"}, "peaks_in_eV_(and_Mb)": {"r²SCAN, whole hole": "532.7 (0.63), 536.6 (0.91), 538.7 (0.89), 542.7 (0.47), 545.2 (0.42)", "r²SCAN, half a hole": "532.6 (0.60), 536.5 (0.96), 539.4 (1.03), 544.8 (0.51)", "LAK, whole hole": "532.4 (0.61), 536.4 (0.88), 538.7 (0.84), 542.7 (0.46), 545.2 (0.41)"}, "edge_eV": {"r²SCAN, whole hole": 531.57, "r²SCAN, half a hole": 531.26, "LAK, whole hole": 531.39}, "mean_energy_eV": {"r²SCAN, whole hole": 538.85, "r²SCAN, half a hole": 539.08, "LAK, whole hole": 538.8}}, "absorption_with_the_defect": {"cross-section_in_Mb_at_every_0.5_eV_from_528_eV": {"r²SCAN, whole hole": "0.00 0.00 0.00 0.00 0.00 0.01 0.03 0.15 0.50 0.89 0.88 0.64 0.44 0.42 0.51 0.62 0.78 0.88 0.87 0.82 0.75 0.69 0.67 0.69 0.71 0.66 0.57 0.49 0.44 0.45 0.46 0.46 0.48 0.52 0.49 0.45 0.40 0.38 0.38 0.38 0.36", "r²SCAN, half a hole": "0.00 0.00 0.00 0.00 0.01 0.03 0.09 0.26 0.56 0.87 0.89 0.65 0.46 0.46 0.51 0.64 0.83 0.93 0.96 0.95 0.89 0.79 0.74 0.81 0.85 0.84 0.74 0.61 0.57 0.57 0.55 0.55 0.61 0.62 0.60 0.53 0.48 0.47 0.46 0.44 0.41", "LAK, whole hole": "0.00 0.00 0.00 0.00 0.00 0.01 0.07 0.31 0.73 0.89 0.68 0.44 0.35 0.41 0.52 0.64 0.80 0.88 0.83 0.77 0.70 0.65 0.65 0.68 0.68 0.61 0.52 0.46 0.43 0.43 0.45 0.45 0.47 0.50 0.48 0.44 0.40 0.38 0.39 0.38 0.35"}, "peaks_in_eV_(and_Mb)": {"r²SCAN, whole hole": "532.7 (0.94), 536.6 (0.89), 539.9 (0.71), 544.5 (0.52)", "r²SCAN, half a hole": "532.8 (0.92), 537.1 (0.96), 540.1 (0.85), 544.4 (0.62)", "LAK, whole hole": "532.4 (0.90), 536.5 (0.88), 539.7 (0.69), 544.5 (0.50)"}, "edge_eV": {"r²SCAN, whole hole": 531.68, "r²SCAN, half a hole": 531.48, "LAK, whole hole": 531.42}, "mean_energy_eV": {"r²SCAN, whole hole": 538.98, "r²SCAN, half a hole": 539.19, "LAK, whole hole": 538.93}}, "change_from_the_perfect_film_eV": {"edge": {"r²SCAN, whole hole": 0.11, "r²SCAN, half a hole": 0.22, "LAK, whole hole": 0.03}, "mean energy": {"r²SCAN, whole hole": 0.13, "r²SCAN, half a hole": 0.11, "LAK, whole hole": 0.12}}, "run_times": ["r²SCAN ground state, with core levels and field gradients, in VASP, 2 runs (161 to 162 atoms): 502 to 504 s each on 16 vCPUs (Intel Xeon).", "r²SCAN single point with a core hole, and its absorption at that density, in VASP, 2 runs (161 to 162 atoms): 1,696 to 1,926 s each on 16 vCPUs (AMD EPYC, Intel Xeon).", "r²SCAN single point with half a core hole, and its absorption at that density, in VASP, 2 runs (161 to 162 atoms): 1,880 to 1,959 s each on 16 vCPUs (AMD EPYC, Intel Xeon).", "LAK single point with a core hole, and its absorption at that density, in VASP, 2 runs (161 to 162 atoms): 2,131 to 6,857 s each on 16 vCPUs (AMD EPYC, Intel Xeon).", "LAK ground state, with core levels and field gradients, in VASP, 2 runs (161 to 162 atoms): 728 to 786 s each on 16 vCPUs (AMD EPYC)."]}